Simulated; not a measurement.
{"formula": "Sr2Ni3CuSb4", "space_group": "P-4m2", "property": "electric field gradients and quadrupole couplings", "method": {"name": "r²SCAN", "program": "our DFT code", "known_error": "In our tests on 74 crystals, 83 quadrupole couplings of various elements lay typically 10% from the measured ones, and within 25% four times in five, though small ones can be far off."}, "notes": ["The gradients are for atoms at rest. Vzz is the tensor's principal value of largest size. A coupling is the size of eQVzz/h, for the isotope's tabulated quadrupole moment Q (Stone, IAEA, INDC(NDS)-0833, 2021). A site's number counts its element's sites in the structure's order.", "Spin–orbit coupling is left out, which can move the gradients at and beside Sb. In our tests it moved some heavy elements' by next to nothing, and Bi's in Bi₂Se₃ by over half."], "caution": "Some of these results are doubtful; see the notes after them.", "values": {"sites": {"Sr": {"Vzz_1e21_V_per_m2": 1.62, "asymmetry": 0.5, "isotope": "87Sr", "quadrupole_coupling_size_MHz": 12.0, "highest_NQR_line_MHz": 1.95}, "Ni1": {"Vzz_1e21_V_per_m2": -0.64, "asymmetry": 0.0, "isotope": "61Ni", "quadrupole_coupling_size_MHz": 2.52, "highest_NQR_line_MHz": 1.26}, "Ni2": {"Vzz_1e21_V_per_m2": -2.06, "asymmetry": 0.13, "isotope": "61Ni", "quadrupole_coupling_size_MHz": 8.07, "highest_NQR_line_MHz": 4.05}, "Cu": {"Vzz_1e21_V_per_m2": -0.24, "asymmetry": 0.0, "Vzz_axis": "along c", "isotope": "63Cu", "quadrupole_coupling_size_MHz": 1.3, "highest_NQR_line_MHz": 0.648}, "Sb1": {"Vzz_1e21_V_per_m2": -21.2, "asymmetry": 0.0, "isotope": "121Sb", "quadrupole_coupling_size_MHz": 278, "highest_NQR_line_MHz": 83.5}, "Sb2": {"Vzz_1e21_V_per_m2": -21.0, "asymmetry": 0.0, "isotope": "121Sb", "quadrupole_coupling_size_MHz": 276, "highest_NQR_line_MHz": 82.9}, "Sb3": {"Vzz_1e21_V_per_m2": -1.77, "asymmetry": 0.19, "isotope": "121Sb", "quadrupole_coupling_size_MHz": 23.2, "highest_NQR_line_MHz": 6.91}}}, "structure": {"cell": {"a": 4.509, "c": 10.326}, "sites": [["Sr", "2g", 0, 0.5, 0.2431], ["Ni", "1a", 0, 0, 0], ["Ni", "2g", 0, 0.5, 0.6205], ["Cu", "1b", 0.5, 0.5, 0], ["Sb", "1c", 0.5, 0.5, 0.5], ["Sb", "1d", 0, 0, 0.5], ["Sb", "2g", 0, 0.5, 0.8687]], "relaxed_in": "r²SCAN", "starting_structure": "a calculated one from the Alexandria database"}, "ground_state": {"method": "r²SCAN", "program": "our DFT code", "energy_above_hull_meV_per_atom": 25, "magnetic_order": "none"}, "notes_on_the_results": {"notes": ["By Löwdin's projections, Cu's d orbitals hold 9.76 electrons, and dxy + dx²−y² − (dxz + dyz)/2 − dz² is +0.01, with z along the axis of Vzz. These counts move charge from anions to cations, so they compare only between sites with like neighbours, and to about 0.03 electron. A positive imbalance makes Vzz more positive, but uneven p orbitals, which aren't counted, often outweigh it.", "The gradient at Ni1 and Ni2 is less sure than the known error says. In our repeats of gradients over 0.3 × 10²¹ V/m² that passed our other checks, our DFT code's and VASP's sizes differed by over a quarter at 17 of 48 sites of Ni and 12 of 44 of Ir, against 4% of all others.", "At Sr, Ni1, Ni2, Sb1, Sb2 and Sb3, a coarser mesh of k-points may change the gradient by up to a quarter, or by 0.04 × 10²¹ V/m² where it is small."]}, "run_times": {"this_property": ["Our DFT code, r²SCAN single point with electric field gradients, 2 runs (10 atoms): 27 s (968 k-points) and 41 s (1,960 k-points) on 16 vCPUs (AMD EPYC).", "Our DFT code, r²SCAN single point (10 atoms, 432 k-points): 51 s on 4 vCPUs (AMD EPYC).", "Together these used 22 vCPU-minutes."]}}